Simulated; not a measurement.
{"formula": "Sr2ThS4", "space_group": "Pbam", "property": "refractive index and optical absorption", "method": {"name": "r²SCAN+rVV10 by independent particles, moved to HSE06's gap, without excitons, local fields, phonons or spin–orbit coupling", "program": "dft", "known_error": "In our tests on 54 crystals with direct gaps over 1.2 eV, it missed the refractive index measured below the gap by 3% on average, while Abbe numbers were about a quarter too high, and absorption near the edge was often only half the measured."}, "notes": ["The onsets share the error of HSE06's gap. In our tests on 150 semiconductors to which it gave 1 to 4 eV, HSE06 missed the measured gap by 0.3 eV on average, and was up to about 1 eV too narrow in ionic ones.", "The remaining notes are on the crystal's structure and ground state.", "The gap in r²SCAN+rVV10 is typically 20 to 30% too narrow, by our tests."], "values": {"refractive_index_at_long_wavelengths": 2.23, "electronic_permittivity": 4.99, "refractive_index_at_589_nm": 2.33, "refractive_index_at_589_nm_by_polarisation": {"along a": 2.32, "along b": 2.32, "along c": 2.36}, "birefringence_at_long_wavelengths": 0.034, "birefringence_at_589_nm": 0.04, "abbe_number": 17, "onset_of_direct_absorption_at_1_per_μm_eV": 3.84, "onset_above_band_gap_eV": 0.35, "onset_of_direct_absorption_at_10_per_μm_eV": 4.34, "direct_absorption_at_589_nm_per_μm": 0, "efficiency_of_an_ideal_solar_cell_0.5_μm_thick_by_direct_absorption_percent": 0.3}, "structure": {"cell": {"a": 7.37, "b": 12.213, "c": 4.275}, "sites": [["Sr", "4g", 0.0821, 0.3162, 0], ["Th", "2b", 0, 0, 0.5], ["S", "4g", 0.2378, 0.046, 0], ["S", "4h", 0.1383, 0.7918, 0.5]], "relaxed_in": "r²SCAN+rVV10", "starting_structure": "a calculated one from the Alexandria database"}, "ground_state": {"method": "r²SCAN+rVV10", "program": "dft", "energy_above_hull_meV_per_atom": 37, "magnetic_order": "none"}, "notes_on_the_results": {"notes": ["Every transition is moved up by 0.52 eV, which makes the least direct gap 3.54 eV, as in HSE06. The band gap in HSE06 is 3.50 eV, and without phonons nothing is absorbed between the two.", "The transition across r²SCAN+rVV10's least direct gap, at Γ, is weak: its Kane energy 2|p|²/m is 0.11 eV, as a mean over polarisations (0.32 along a, 0.01 along b and 0.00 along c). That is summed over the 2 transitions within about 0.03 eV of the lowest. The first transition at that point whose mean Kane energy is 1 eV or more lies 0.84 eV higher.", "Direct absorption that is under 1 per μm, but can still matter in a thick piece, begins at the least direct gap of 3.54 eV.", "Some polarisation reaches 1 per μm at 3.80 eV, and at 3.95 eV all of them do, a spread of 0.14 eV. By axis, it is first reached at 3.80 eV along a, 3.94 eV along b and 3.95 eV along c.", "Up to 11 eV, the mean ε₂, smoothed by 0.1 eV, has peaks of 8.9 at 5.3 eV and 6.7 at 8.5 eV.", "Spin–orbit coupling, which is left out, narrows the band gap by 0.09 eV, but hardly changes the least direct one."]}, "run_times": {"this_property": ["HSE06 single point with band energies (14 atoms, 30 k-points, bands at 8 k-points): 31 s on 16 vCPUs (Intel Xeon).", "r²SCAN+rVV10 single point with independent-particle optics (14 atoms, 48 k-points, 24-point k-mesh for the optics, 169 bands, k·p interpolation between the k-points): 72 s on 4 vCPUs (Intel Xeon).", "r²SCAN+rVV10 single point with independent-particle optics (14 atoms, 48 k-points, 1 k-point for the optics, 74 empty bands): 27 s on 4 vCPUs (Intel Xeon).", "Together these used 15 vCPU-minutes."]}}